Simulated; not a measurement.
{"material": "amorphous SiO₂/largely crystalline HfO₂ with an oxide layer of Pr", "family": "dipole layers between amorphous silica and largely crystalline hafnia", "design": {"dopant": "Pr", "codopant": null, "share": 50}, "added_cations_1e14_per_cm2": {"Pr": 7.26}, "method": "Learned potentials made this structure. NEP89 quenched the two films, and PET-MAD relaxed them, and then, with every mass set to 25 u, melted the middle of the stack at 5000 K, held it at 3200 K for 4.5 ps, cooled it to 1400 K in 9 ps and then to 100 K, and relaxed it. r²SCAN in our DFT code at 500 eV (PAW, Γ point, dipole correction) then relaxed it for up to 12 steps, towards 0.12 eV/Å. Atoms tagged 0 stayed where the potentials put them, and those tagged 2 moved as one body. The undoped stacks' and crystalline oxides' values were calculated beforehand in our DFT code, with the same PAW files. A threshold shift is the vacuum step of a blank, which is the same stack with a layer of HfO₂, less this stack's. The learned potential is poor for open 4f shells, so it melted La in place of Pr, and only the DFT relaxation tells the two apart. There Pr is trivalent, with its 4f electrons held in the core, so their levels are left out of the gap.", "check_against_measurements": "This method missed its check: for six elements, differences between mean shifts were 0.32 V off, where 0.25 was allowed and predicting no change gives 0.44. That supports a large change's direction, and not its size. The other quantities are unchecked. No measured shift was compared for Pr.", "limits": "There is no silicon channel, gate metal or fixed charge, and the layer was put at the interface by hand. The potentials have no explicit long-range electrostatics. PET-MAD's energies favour large dipoles more than r²SCAN's do, so it probably exaggerates differences between layers. The slab's free faces can set its gap. The melt's height is fixed by an assumed volume for each oxide, which the added thickness mostly repeats.", "note": "This is one small glass. Its step scatters from glass to glass by 0.6 to 1.2 V, depending on the layer, so only the mean of many is a prediction. A state's shares are as our DFT code divides it among the atoms, and another division would give other shares.", "caution": "Some of these results are doubtful; see the notes after them.", "zero_of_the_shifts": "The blank only adds HfO₂ to HfO₂, which should shift nothing, yet its vacuum step lies 0.26 ± 0.05 V from that of the stack with no layer, for an unknown cause. So the zero of these shifts is unsure by about that much, and those from the blank were mostly more negative than the measured ones.", "threshold_shift_of_all_cells_V": {"mean": -0.682, "standard_error": 0.071, "cells": 128, "mean_from_the_stack_with_no_layer": -0.417}, "r2SCAN": {"vacuum_step_hafnia_less_silica_eV": -0.142, "slab_gap_eV": 3.925, "highest_filled_state_shares": {"O": 0.95, "Si": 0.0, "Hf": 0.05, "Pr": 0.0}, "lowest_empty_state_shares": {"O": 0.6, "Si": 0.22, "Hf": 0.07, "Pr": 0.11}, "threshold_shift_V": -1.649, "largest_force_left_eV_per_angstrom": 0.116, "dopants": {"Pr": {"effective_coordination_number": 5.84, "oxygen_bond_angstrom": 2.415, "share_of_its_oxygens_on_Si": 0.35, "share_of_its_oxygens_on_Hf": 0.68}}, "Si_O_Si_bridges": 43, "oxygens_on_one_Si": 10, "O_O_bonds": 0}, "structure_from_the_learned_potentials": {"cell_angstrom": [10.5, 10.5, 29.0], "elements": "O O Si O Si O Si O O O O Si O Si O O Si O O O O O O Si O O O O Si O O O Si Si Si O O Si O O Si O Si O O Si Si O O Si O Si Si O Si Si O O O O O O O O O O O Si O O Si Si Hf O O Hf O Hf Hf O O O O O O Hf O Hf O O O O O Hf Hf O Hf Hf O O Hf Hf O O Hf Hf Hf O O Hf O Hf O O O O O O Hf Hf O O O Hf O Hf O O O O O O O O O O O O Hf O O O Hf Hf Pr O Pr O O O O Pr O Pr Pr O O O Pr Pr Pr O O O", "tags": "11100011000100101010111111001111011110100100110001010000101110011011010122222211221222221121222212211121121121211122221212121121112111112112112111111111111111111111", "positions_angstrom": [[8.232, 1.064, 15.304], [1.665, 4.375, 9.254], [0.55, 8.961, 10.887], [10.055, 2.446, 8.871], [4.059, 4.326, 5.921], [10.076, 6.903, 7.712], [4.303, 7.306, 10.56], [9.195, 6.141, 14.498], [9.13, 8.247, 5.834], [6.52, 6.773, 7.675], [8.006, 0.011, 5.766], [5.011, 9.972, 11.21], [5.602, 4.932, 5.855], [1.937, 6.441, 5.613], [4.729, 6.295, 11.706], [5.473, 0.71, 6.503], [8.267, 5.158, 13.534], [7.048, 4.171, 7.907], [8.351, 5.842, 12.048], [9.766, 10.467, 7.619], [8.686, 0.67, 10.167], [5.44, 7.945, 9.583], [4.651, 0.092, 9.761], [3.994, 1.461, 9.226], [5.358, 2.386, 9.084], [9.615, 4.848, 9.963], [3.003, 5.303, 5.075], [2.064, 6.485, 7.238], [8.243, 10.112, 11.304], [8.176, 8.948, 14.946], [4.581, 4.61, 9.604], [8.688, 3.622, 13.688], [3.913, 1.186, 6.347], [8.215, 5.595, 10.445], [6.003, 3.884, 9.193], [6.664, 9.703, 11.23], [0.873, 7.94, 9.641], [9.46, 9.825, 6.129], [6.999, 4.448, 10.374], [7.665, 1.368, 7.96], [1.809, 9.397, 5.87], [7.884, 7.059, 9.706], [6.841, 5.403, 6.852], [6.835, 9.361, 7.879], [9.38, 8.967, 11.17], [0.23, 3.664, 9.755], [6.793, 7.977, 8.734], [0.389, 10.054, 5.345], [3.007, 0.001, 5.638], [4.902, 0.976, 13.96], [3.948, 2.685, 5.628], [3.153, 5.056, 8.899], [1.074, 7.456, 8.073], [0.328, 6.162, 5.308], [9.141, 1.09, 8.635], [9.542, 6.713, 6.186], [1.732, 1.384, 12.829], [3.537, 4.511, 7.401], [6.064, 10.375, 14.448], [6.622, 8.624, 17.632], [3.174, 6.596, 9.543], [3.166, 1.264, 7.793], [1.465, 8.93, 7.433], [0.578, 2.789, 11.1], [4.0, 8.709, 11.381], [2.218, 7.992, 5.108], [1.004, 0.048, 10.605], [7.681, 10.36, 14.368], [8.254, 5.712, 6.072], [2.915, 1.929, 10.352], [6.946, 0.243, 7.009], [1.605, 1.462, 11.241], [10.02, 8.769, 23.488], [3.016, 2.271, 21.919], [8.265, 4.675, 23.915], [8.269, 0.861, 22.4], [10.014, 2.274, 21.916], [4.767, 0.861, 22.403], [4.861, 4.921, 18.734], [8.272, 1.008, 20.258], [3.017, 7.519, 21.903], [1.268, 9.913, 23.92], [6.245, 1.12, 17.771], [8.271, 9.918, 23.921], [10.018, 4.992, 22.1], [6.519, 8.77, 23.492], [6.517, 10.246, 22.11], [1.27, 6.107, 22.383], [4.76, 1.209, 20.196], [8.324, 6.254, 20.18], [4.765, 9.917, 23.925], [4.765, 7.328, 15.736], [10.023, 7.52, 21.9], [3.019, 3.525, 23.501], [6.518, 3.528, 23.496], [8.266, 2.232, 23.872], [2.882, 1.825, 19.642], [10.016, 3.526, 23.498], [10.02, 10.246, 22.104], [4.875, 3.883, 16.998], [2.969, 6.548, 16.177], [8.328, 4.739, 18.755], [4.77, 2.23, 23.876], [2.839, 0.661, 17.934], [6.551, 7.715, 19.589], [1.268, 0.86, 22.398], [10.044, 2.008, 19.643], [1.324, 6.289, 20.254], [1.268, 7.471, 23.858], [10.044, 7.642, 19.487], [1.268, 4.669, 23.916], [1.335, 4.727, 18.946], [6.568, 6.122, 18.24], [3.338, 6.349, 18.24], [6.518, 4.993, 22.095], [8.271, 7.477, 23.854], [6.513, 2.272, 21.916], [3.02, 4.99, 22.102], [3.088, 7.685, 19.805], [8.269, 6.11, 22.381], [10.033, 4.035, 19.713], [4.77, 4.674, 23.917], [4.7, 8.767, 19.401], [3.018, 8.768, 23.491], [1.237, 1.025, 20.372], [10.359, 5.246, 16.043], [1.264, 2.226, 23.873], [4.83, 6.331, 20.296], [1.389, 8.718, 19.375], [1.309, 2.747, 18.504], [6.52, 7.522, 21.902], [8.346, 4.805, 16.669], [0.537, 10.339, 15.547], [1.09, 6.735, 15.349], [2.6, 8.541, 16.768], [6.446, 3.897, 19.508], [4.772, 7.476, 23.854], [8.34, 2.679, 18.352], [6.592, 1.916, 19.624], [3.018, 10.244, 22.107], [10.131, 5.939, 18.108], [3.284, 3.856, 19.464], [4.769, 6.108, 22.381], [1.144, 9.824, 17.425], [8.329, 10.209, 17.61], [3.812, 0.868, 15.138], [6.91, 2.96, 16.034], [6.743, 5.279, 14.161], [1.737, 4.927, 17.005], [8.332, 8.73, 19.634], [3.317, 4.918, 14.863], [2.748, 2.891, 16.154], [1.113, 8.446, 12.285], [4.614, 9.758, 17.016], [4.719, 4.668, 13.144], [10.289, 0.623, 18.214], [0.442, 3.44, 15.429], [4.661, 0.522, 12.408], [10.261, 1.888, 13.959], [6.965, 6.956, 15.971], [0.046, 8.414, 14.245], [10.034, 8.508, 17.58], [5.494, 2.489, 14.02], [8.387, 0.181, 12.877]]}, "structure_after_r2SCAN": {"cell_angstrom": [10.5, 10.5, 29.0], "elements": "O O Si O Si O Si O O O O Si O Si O O Si O O O O O O Si O O O O Si O O O Si Si Si O O Si O O Si O Si O O Si Si O O Si O Si Si O Si Si O O O O O O O O O O O Si O O Si Si Hf O O Hf O Hf Hf O O O O O O Hf O Hf O O O O O Hf Hf O Hf Hf O O Hf Hf O O Hf Hf Hf O O Hf O Hf O O O O O O Hf Hf O O O Hf O Hf O O O O O O O O O O O O Hf O O O Hf Hf Pr O Pr O O O O Pr O Pr Pr O O O Pr Pr Pr O O O", "tags": "11100011000100101010111111001111011110100100110001010000101110011011010122222211221222221121222212211121121121211122221212121121112111112112112111111111111111111111", "positions_angstrom": [[8.641, 1.02, 15.126], [1.702, 4.341, 9.254], [0.591, 8.973, 10.77], [10.055, 2.446, 8.871], [4.059, 4.326, 5.921], [10.076, 6.903, 7.712], [4.36, 7.291, 10.562], [9.65, 6.192, 14.317], [9.13, 8.247, 5.834], [6.52, 6.773, 7.675], [8.006, 0.011, 5.766], [5.132, 9.911, 11.122], [5.602, 4.932, 5.855], [1.937, 6.441, 5.613], [4.94, 6.308, 11.646], [5.473, 0.71, 6.503], [8.697, 5.148, 13.465], [7.048, 4.171, 7.907], [8.492, 5.8, 11.985], [9.766, 10.467, 7.619], [8.694, 0.726, 10.15], [5.411, 7.971, 9.521], [4.704, 0.037, 9.689], [4.058, 1.42, 9.193], [5.42, 2.341, 9.061], [9.661, 4.822, 9.902], [3.003, 5.303, 5.075], [2.064, 6.485, 7.238], [8.338, 10.056, 11.184], [8.687, 8.938, 14.808], [4.619, 4.544, 9.603], [9.169, 3.632, 13.621], [3.913, 1.186, 6.347], [8.272, 5.568, 10.399], [6.041, 3.842, 9.193], [6.78, 9.594, 11.097], [0.979, 7.863, 9.633], [9.46, 9.825, 6.129], [7.045, 4.397, 10.384], [7.665, 1.368, 7.96], [1.809, 9.397, 5.87], [7.866, 7.012, 9.688], [6.841, 5.403, 6.852], [6.835, 9.361, 7.879], [9.432, 8.928, 10.864], [0.273, 3.629, 9.749], [6.793, 7.977, 8.734], [0.389, 10.054, 5.345], [3.007, 0.001, 5.638], [5.348, 0.943, 13.818], [3.948, 2.685, 5.628], [3.187, 5.018, 8.925], [1.074, 7.456, 8.073], [0.328, 6.162, 5.308], [9.141, 1.09, 8.635], [9.542, 6.713, 6.186], [1.895, 1.14, 12.645], [3.537, 4.511, 7.401], [6.451, 10.27, 14.324], [7.239, 8.656, 17.397], [3.23, 6.537, 9.583], [3.166, 1.264, 7.793], [1.465, 8.93, 7.433], [0.665, 2.728, 11.069], [4.075, 8.699, 11.389], [2.218, 7.992, 5.108], [1.043, 0.034, 10.37], [8.073, 10.302, 14.225], [8.254, 5.712, 6.072], [2.996, 1.917, 10.298], [6.946, 0.243, 7.009], [1.673, 1.378, 11.101], [10.686, 8.773, 23.192], [3.682, 2.275, 21.624], [8.931, 4.679, 23.619], [8.934, 0.865, 22.104], [10.68, 2.278, 21.621], [5.433, 0.865, 22.107], [5.468, 4.941, 18.456], [8.905, 1.004, 19.959], [3.682, 7.523, 21.607], [1.934, 9.917, 23.624], [6.834, 1.107, 17.497], [8.937, 9.922, 23.625], [10.684, 4.996, 21.804], [7.184, 8.774, 23.196], [7.182, 10.25, 21.815], [1.935, 6.111, 22.087], [5.406, 1.217, 19.925], [8.974, 6.258, 19.888], [5.43, 9.921, 23.63], [5.355, 7.389, 15.524], [10.689, 7.524, 21.604], [3.684, 3.529, 23.205], [7.183, 3.532, 23.2], [8.932, 2.236, 23.576], [3.547, 1.854, 19.386], [10.682, 3.53, 23.203], [10.685, 10.25, 21.808], [5.444, 3.852, 16.769], [3.559, 6.561, 15.851], [8.94, 4.73, 18.482], [5.435, 2.234, 23.58], [3.474, 0.627, 17.702], [7.182, 7.74, 19.306], [1.934, 0.864, 22.103], [10.676, 2.005, 19.389], [1.983, 6.291, 19.956], [1.934, 7.475, 23.563], [10.665, 7.634, 19.162], [1.934, 4.673, 23.62], [1.937, 4.73, 18.67], [7.191, 6.134, 17.979], [4.01, 6.413, 17.906], [7.184, 4.997, 21.799], [8.936, 7.481, 23.558], [7.179, 2.276, 21.62], [3.686, 4.994, 21.806], [3.733, 7.674, 19.527], [8.934, 6.114, 22.085], [10.66, 4.029, 19.416], [5.435, 4.678, 23.621], [5.304, 8.787, 19.11], [3.683, 8.772, 23.195], [1.904, 1.059, 20.088], [10.958, 5.216, 15.764], [1.929, 2.23, 23.577], [5.468, 6.352, 20.005], [2.037, 8.704, 19.046], [1.972, 2.747, 18.186], [7.186, 7.526, 21.606], [8.933, 4.796, 16.427], [0.971, 10.517, 15.42], [1.681, 6.589, 14.948], [3.049, 8.567, 16.269], [7.055, 3.897, 19.204], [5.437, 7.48, 23.558], [8.954, 2.661, 18.065], [7.222, 1.92, 19.334], [3.684, 10.248, 21.811], [10.735, 5.938, 17.818], [3.898, 3.896, 19.204], [5.434, 6.112, 22.086], [1.786, 9.876, 17.222], [8.941, 10.251, 17.354], [4.261, 0.893, 14.988], [7.45, 2.991, 15.83], [7.197, 5.18, 14.165], [2.337, 4.99, 16.755], [8.983, 8.729, 19.343], [3.936, 4.878, 14.628], [3.31, 2.889, 15.999], [1.139, 8.562, 12.191], [5.201, 9.709, 16.72], [5.325, 4.581, 12.941], [10.914, 0.593, 18.039], [1.087, 3.432, 15.186], [4.947, 0.513, 12.302], [10.666, 1.822, 13.934], [7.562, 6.966, 15.786], [0.602, 8.467, 14.337], [10.663, 8.501, 17.242], [6.052, 2.4, 13.824], [8.619, 0.122, 12.71]]}, "notes_on_the_results": {"known_limit": "Where our DFT code holds a lanthanide's 4f shell in the core, it uses pslibrary's PAW files with an added f projector. That projector was set by agreement with VASP, so a repeat in VASP isn't wholly independent. "}, "run_times": ["melt and quench of 2 cells with the learned potential PET-MAD, 64 runs (164 atoms): 1,977 to 4,476 s each on 4 vCPUs (AMD EPYC, Intel Xeon).", "r²SCAN relaxation in our DFT code, 128 runs (164 atoms): 141 to 1,120 s each on 16 vCPUs (AMD EPYC, Intel Xeon).", "HSE06 single point in our DFT code, 4 runs (164 atoms): 504 to 854 s each on 16 vCPUs (AMD EPYC, Intel Xeon)."]}